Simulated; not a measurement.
{"formula": "Ca2ZnGe3", "space_group": "Pmm2", "property": "relaxed structure and formation energy", "method": {"name": "r²SCAN", "program": "dft", "known_error": "On alloys and other crystals with few anions or none in our tests, it missed measured formation enthalpies by 0.05 eV per atom and volumes by 1.5% on average. Its competing phases and elements may have used any of our builds. Put on one zero, their energies agreed within 0.13 meV per atom in nine of ten, but about one magnetic run in fifty ended in another state."}, "notes": ["A learned potential took the relaxation's first steps, and DFT finished it. No distortion of lower symmetry was looked for, except any that an order of spins or orbitals brings, so the crystal may be unstable against one.", "The hull is built from a list of measured and predicted phases of these elements, in the same method. Most of those were relaxed by a learned potential and then loosely by DFT, which in a few left the potential's cell as it was.", "The states at the Fermi level are averaged over about 0.1 eV.", "A label such as Ca1 counts that element's sites, in the structure's order.", "The formation energy is relative to fcc Ca, hcp Zn and diamond Ge.", "Our list of phases has no other structure of this formula, so none was compared."], "values": {"formation_energy_eV_per_atom": -0.528, "energy_above_hull_meV_per_atom": 64, "cohesive_energy_eV_per_atom": 3.41, "band_gap_eV": 0.0, "states_at_fermi_level_per_eV_per_atom": 0.28, "unenhanced_sommerfeld_coefficient_mJ_per_K2_per_mol_of_atoms": 0.66, "density_g_per_cm3": 4.53, "volume_Å3_per_atom": 22.2, "magnetic_order": "none", "dimensions_of_bonding": 3, "is_polar": true, "nearest_neighbours_Å": {"Zn–Ge": 2.4, "Ge–Ge": 2.44, "Ca–Ge": 3.16}, "neighbours": {"Ca1": "10 Ge (2 at 3.16, 4 at 3.26 and 4 at 3.34 Å) and 2 Zn at 3.22 Å", "Ca2": "8 Ge (2 at 3.16, 2 at 3.19 and 4 at 3.27 Å) and 4 Zn at 3.33 Å", "Zn": "3 Ge (1 at 2.40 and 2 at 2.41 Å) and 6 Ca (2 at 3.22 and 4 at 3.33 Å)", "Ge1": "1 Zn at 2.40 Å, 2 Ge at 2.47 Å and 6 Ca (2 at 3.16 and 4 at 3.27 Å)", "Ge2": "3 Ge (1 at 2.44 and 2 at 2.47 Å) and 6 Ca (2 at 3.16 and 4 at 3.26 Å)", "Ge3": "2 Zn at 2.41 Å, 1 Ge at 2.44 Å and 6 Ca (2 at 3.19 and 4 at 3.34 Å)"}, "lowest_mixture_of_other_formulas": [{"formula": "CaGe2", "space_group": "R-3m", "share_of_atoms": 0.5, "formation_energy_eV_per_atom": -0.56, "structure_is_from": "the Materials Project"}, {"formula": "CaZnGe", "space_group": "P6_3/mmc", "share_of_atoms": 0.5, "formation_energy_eV_per_atom": -0.624, "structure_is_from": "the Materials Project"}], "energy_above_that_mixture_meV_per_atom": 64}, "structure": {"cell": {"a": 4.333, "b": 4.346, "c": 7.075}, "sites": [["Ca", "1a", 0, 0, 0], ["Ca", "1c", 0.5, 0, 0.482], ["Zn", "1b", 0, 0.5, 0.664], ["Ge", "1b", 0, 0.5, 0.3241], ["Ge", "1d", 0.5, 0.5, 0.1574], ["Ge", "1d", 0.5, 0.5, 0.8121]], "relaxed_in": "r²SCAN", "before_relaxation": {"source": "a calculated one from the Alexandria database", "space_group": "Pmm2", "cell": {"a": 4.332, "b": 4.345, "c": 7.243}, "sites": [["Ca", "1a", 0, 0, 0], ["Ca", "1c", 0.5, 0, 0.4817], ["Zn", "1b", 0, 0.5, 0.6648], ["Ge", "1b", 0, 0.5, 0.3287], ["Ge", "1d", 0.5, 0.5, 0.1541], ["Ge", "1d", 0.5, 0.5, 0.8125]]}}, "notes_on_the_results": {"notes": ["No moments survive from a start with parallel spins.", "Its electrons could fill whole bands, but these overlap the next by at least 1.76 eV."]}, "run_times": {"relaxation_and_ground_state": ["The learned potential PET-MAD, first guess at the structure, which DFT may not use (6 atoms): 11 s on 4 vCPUs (AMD EPYC).", "r²SCAN single point, 4 runs (6 atoms): from 14 s (240 k-points, light settings) to 27 s (64 k-points, spin-polarised) on 4 vCPUs (Intel Xeon), summing to 79 s.", "r²SCAN relaxation (6 atoms, 294 k-points, 4 steps): 29 s on 4 vCPUs (Intel Xeon).", "r²SCAN relaxation (6 atoms, 640 k-points, 4 steps): 16 s on 16 vCPUs (Intel Xeon).", "r²SCAN single point with band energies (6 atoms, 336 k-points, bands at 294 k-points): 12 s on 16 vCPUs (Intel Xeon).", "Together these used 15 vCPU-minutes."]}}